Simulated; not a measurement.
{"formula": "Mn2Ni9Al", "space_group": "P4/mmm", "property": "electric field gradients and quadrupole couplings", "method": {"name": "r²SCAN", "program": "our DFT code", "known_error": "In our tests on 74 crystals, none a known magnet or with a U, 83 quadrupole couplings lay typically 10% from the measured ones, but small ones can be far off, and in four salts with nearly degenerate d orbitals Fe's Mössbauer splittings were mostly 1.6 to 3 times too large."}, "notes": ["The gradients are for atoms at rest. Vzz is the tensor's principal value of largest size. A coupling is the size of eQVzz/h, for the isotope's tabulated quadrupole moment Q (Stone, IAEA, INDC(NDS)-0833, 2021). A site's number counts its element's sites in the structure's order.", "The gradient at Ni1, Ni2, Ni3 and Ni4 is less sure than the known error says. In our repeats of gradients over 0.3 × 10²¹ V/m² that passed our other checks, our DFT code's and VASP's sizes differed by over a quarter at 17 of 48 sites of Ni and 12 of 44 of Ir, against 4% of all others.", "The gradients are those of the magnetic state, whose order, uneven filling of the orbitals or slight distortion can give a site a gradient or an asymmetry that the structure's symmetry forbids. Where it makes a site's atoms differ, the largest is given. An NQR line leaves out the hyperfine field of that order, which would split it.", "The remaining notes are on the crystal's structure and ground state.", "r²SCAN can give a metal moments that are too large, or that the real one lacks, and can choose the wrong order."], "caution": "Some of these results are doubtful; see the notes after them.", "structure": {"cell": {"a": 3.548, "c": 10.573}, "sites": [["Mn", "2g", 0, 0, 0.3324], ["Ni", "1c", 0.5, 0.5, 0], ["Ni", "2e", 0, 0.5, 0.5], ["Ni", "2h", 0.5, 0.5, 0.3319], ["Ni", "4i", 0, 0.5, 0.165], ["Al", "1a", 0, 0, 0]], "relaxed_in": "r²SCAN", "starting_structure": "a calculated one from the Alexandria database"}, "values": {"sites": {"Mn": {"Vzz_1e21_V_per_m2": 0.06, "asymmetry": 0.0, "isotope": "55Mn", "quadrupole_coupling_size_MHz": 0.474, "highest_NQR_line_MHz": 0.142}, "Ni1": {"Vzz_1e21_V_per_m2": -0.56, "asymmetry": 0.0, "isotope": "61Ni", "quadrupole_coupling_size_MHz": 2.19, "highest_NQR_line_MHz": 1.1}, "Ni2": {"Vzz_1e21_V_per_m2": 1.15, "asymmetry": 0.12, "isotope": "61Ni", "quadrupole_coupling_size_MHz": 4.5, "highest_NQR_line_MHz": 2.25}, "Ni3": {"Vzz_1e21_V_per_m2": 1.23, "asymmetry": 0.0, "isotope": "61Ni", "quadrupole_coupling_size_MHz": 4.83, "highest_NQR_line_MHz": 2.41}, "Ni4": {"Vzz_1e21_V_per_m2": -0.04, "asymmetry": 0.54, "isotope": "61Ni", "quadrupole_coupling_size_MHz": 0.159, "highest_NQR_line_MHz": 0.083}, "Al": {"Vzz_1e21_V_per_m2": -0.08, "asymmetry": 0.0, "Vzz_axis": "along c", "isotope": "27Al", "quadrupole_coupling_size_MHz": 0.28, "highest_NQR_line_MHz": 0.084}}}, "ground_state": {"method": "r²SCAN", "program": "our DFT code", "energy_above_hull_meV_per_atom": 6, "magnetic_order": "ferromagnetic"}, "notes_on_the_results": {"notes": ["By Löwdin's projections, Al's p orbital along the axis of Vzz holds 0.92 electrons, and the two across it 0.87 each on average. These counts move charge from anions to cations, so they compare only between sites with like neighbours, and to about 0.03 electron. In our tests an imbalance of under 0.2 electron followed the gradient poorly.", "At Mn, Ni1, Ni2, Ni3 and Ni4, a coarser mesh of k-points may change the gradient by up to a quarter, or by 0.04 × 10²¹ V/m² where it is small."]}, "run_times": {"this_property": ["Our DFT code, r²SCAN single point with electric field gradients, 2 runs (12 atoms, spin-polarised): 35 s (726 k-points) and 58 s (1,352 k-points) on 16 vCPUs (AMD EPYC).", "Our DFT code, r²SCAN single point (12 atoms, 726 k-points, spin-polarised): 42 s on 16 vCPUs (AMD EPYC).", "Together these used 36 vCPU-minutes."]}}